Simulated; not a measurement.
{"material": "amorphous Si₃₂Ge₁₃Te₅₅", "nominal_atomic_percent": {"Ge": 13.0, "Si": 32.0, "Te": 55.0}, "how_its_cells_were_made": "A learned potential (a NEP) cooled 6 melts of about 100 atoms (starting temperature 1200 K) at 0.7 K/ps, under 0.3 GPa, and another, PET-MAD, annealed them. VASP, in r²SCAN+rVV10 without spin, then relaxed each glass's atoms and volume at 0 K. The melts were cooled under a load, which was chosen to bring six trial glasses near their measured densities. So fast a quench leaves more disorder than a real glass has, and the composition may really crystallise or unmix.", "cells": 6, "density": {"method": "The volume that VASP's r²SCAN+rVV10 gave after the learned potential's quench.", "known_error": "It was about 4% under the measured density in 32 chalcogenide glasses and films.", "g_per_cm3": 4.53}, "thermal_conductivity": {"method": "Calculated by the harmonic theory of Allen and Feldman, in r²SCAN+rVV10 without spin, by our plane-wave PAW DFT code. That relaxed each cell's atoms again at its volume, to 0.003 eV/Å, and found its force constants by perturbation theory, at 300 eV and Γ. They were interpolated to 4×4×4 wavevectors, with the long-ranged forces of the Born charges. Those forces are left out in cells 1, 2, 3, 4 and 6, where the filled and empty levels at that k-point, which may be a defect's, lie within 0.5 eV, and the levels there are smeared by 0.05 eV. A mode's diffusivity sums its couplings to the others by the heat flux, and we gave that sum's delta function a Gaussian's standard deviation of 0.37 to 0.38 meV, which is four spacings of the lower half of the modes. The modes have Bose–Einstein statistics, and the structure is frozen at every temperature. Anharmonicity, the long free paths of sound waves, any electrons' heat and a film's interfaces are left out.", "known_error": "It usually reads low, and it failed its check on changes. For about 35 chalcogenide glasses and films at room temperature, it gave a median of about 0.75 of the measured value, and 0.6 to 1.15 for eight in ten. Most bulk selenides read about 0.7, as did Ge₂Sb₂Te₅, the best-measured film, while one laboratory's films and two Te-rich glasses mostly read high. It followed the changes among bulk Ge–Ga–Se glasses, but among like tellurides it did worse than assuming none. Other temperatures are unchecked, and many such glasses soften or crystallise below 600 K.", "numerical_tests": "In tests on about ten chalcogenide cells, another k-point moved the value at 300 K by up to 4%, and the recommended 500 eV by about 1% at most. Leaving out the Born charges' forces lowered it by 2 to 6%. VASP's force constants, with our own sum, gave 7% more in one cell. Twice the atoms moved GeSe₂'s by −1 ± 3%.", "at_300_k_w_per_m_k": 0.132, "its_standard_error_over_the_cells": 0.003, "by_cell_at_300_k_w_per_m_k": {"1": 0.134, "2": 0.123, "3": 0.137, "4": 0.128, "5": 0.142, "6": 0.127}, "thermal_diffusivity_at_300_k_mm2_per_s": 0.112, "by_temperature_w_per_m_k": {"100 K": 0.12, "150 K": 0.126, "200 K": 0.129, "250 K": 0.131, "300 K": 0.132, "400 K": 0.133, "500 K": 0.133, "600 K": 0.134}}, "minimum_thermal_conductivity": {"method": "Cahill and Pohl's formula, for comparison, with the speeds of sound from Voigt's averages of VASP's r²SCAN+rVV10 elastic constants. For those a learned potential proposed how the ions follow a strain.", "known_error": "It reads high. For about 35 chalcogenides, the value at 300 K was a median 1.3 times the measured one, and 1.1 to 2.1 for eight in ten. Such cells' Young's moduli average about 14% under the measured ones, so the speeds are probably a little low.", "longitudinal_and_transverse_speeds_km_per_s": [2.66, 1.5], "at_300_k_w_per_m_k": 0.3, "at_high_temperature_w_per_m_k": 0.31}, "thermodynamics": {"method": "Our harmonic sums over the same r²SCAN+rVV10 modes of our DFT code, at constant volume.", "known_error": "They weren't checked against measurements. They leave out anharmonicity, expansion, the glass transition and the configurational entropy.", "heat_capacity_j_per_g_k": {"100 K": 0.181, "150 K": 0.217, "200 K": 0.238, "250 K": 0.251, "300 K": 0.259, "400 K": 0.268, "500 K": 0.273, "600 K": 0.275}, "vibrational_entropy_at_300_k_j_per_k_and_mole_of_atoms": 39.5, "zero_point_energy_mev_per_atom": 31.9}, "vibrations": {"method": "Our sums over the same harmonic r²SCAN+rVV10 modes and Allen–Feldman diffusivities of our DFT code, with the cells pooled. A participation ratio is 1 where all atoms share a mode's energy equally.", "known_error": "They weren't checked against measurements. In four cells of various glasses, VASP's wavenumbers agreed within about 5 cm⁻¹ (root mean square). So small a cell describes the lowest band poorly, and overstates a localised mode's participation ratio.", "columns": ["per cent of the modes", "their mean diffusivity in mm²/s", "per cent of the conductivity at 300 K", "their mean participation ratio at Γ", "per cent of the infrared intensity at Γ, by the Born charges of cell 5"], "by_wavenumber_per_cm": {"0 to 50": [16.6, 0.291, 46.8, 0.31, 2.6], "50 to 100": [28.6, 0.148, 40.6, 0.36, 6.1], "100 to 150": [12.3, 0.051, 5.9, 0.21, 7.2], "150 to 200": [8.8, 0.02, 1.6, 0.1, 10.1], "200 to 250": [5.9, 0.018, 1.0, 0.1, 9.0], "250 to 300": [3.7, 0.011, 0.3, 0.08, 11.1], "300 to 350": [8.7, 0.029, 2.0, 0.09, 31.2], "350 to 400": [8.8, 0.025, 1.6, 0.08, 17.2], "400 to 450": [2.9, 0.005, 0.1, 0.05, 3.3], "450 to 500": [3.3, 0.004, 0.1, 0.05, 1.8], "500 to 550": [0.4, 0.0, 0.0, 0.03, 0.4]}}, "run_times": ["r²SCAN+rVV10 relaxation, perturbation theory and Allen–Feldman sums in our DFT code, 5 runs (100 atoms): 674 to 1,184 s each on 16 vCPUs (AMD EPYC).", "r²SCAN+rVV10 relaxation, perturbation theory with a field and Allen–Feldman sums in our DFT code (100 atoms): 908 s on 16 vCPUs (AMD EPYC)."]}